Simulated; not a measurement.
{"formula": "Y2Pt2Sn", "space_group": "Cmmm", "property": "orbital make-up of the electronic states", "method": {"name": "r²SCAN, with Löwdin's projections of the states", "program": "our DFT code", "known_error": "In our tests on 61 crystals, our DFT code and VASP agreed within 0.05 eV on a centre and 1 point on a share nine times in ten, but another choice of orbitals often changes a share by 10 to 60% of itself, and typically moves a centre by 0.1 eV, or by 0.3 for an early metal's d and 0.7 for a metal's p."}, "notes": ["Our DFT code projects the states on free atoms' orbitals, made orthogonal by Löwdin's method, and our own script averages over energy, so counts and shares are approximate.", "A shell's centre is the mean energy of the middle 80% of its filled states, over all its element's atoms, and its marks are the means around their 10% and 90% points. Its count includes its share of the bonds, so a formally empty shell has one too.", "Energies are from the Fermi level, and states are counted down to −12 eV, or −17 for Y 4d, Sn 5s and Sn 5p. A shell may have gaps between its marks, so its centre is a mean and needn't be a level. Weight in a distant band can pull a mark far out, and the centre too.", "Densities of states are of both spins, and are converged to about 5%, except beside narrow peaks and in dips. Those at the Fermi level are averaged over about 0.1 eV, so beside a steep edge they take in its tail.", "The rest of the states lies in shells that aren't named, such as most elements' outer s, or in no orbital, as between the atoms. Most metals' empty p shells aren't projected on, so their neighbours' counts and shares take in part of that weight.", "The d shell of Y is wide enough to take in part of the neighbours' states, so its weight in the filled states and at the Fermi level can be too high.", "These states are calculated without spin–orbit coupling, which would split Pt 5d and Sn 5p."], "structure": {"cell": {"a": 4.275, "b": 14.495, "c": 3.634}, "sites": [["Y", "4i", 0, 0.1354, 0], ["Pt", "4j", 0, 0.3115, 0.5], ["Sn", "2c", 0.5, 0, 0.5]], "relaxed_in": "r²SCAN", "starting_structure": "a calculated one from the Alexandria database"}, "values": {"filled_shells": {"Y 4d": {"electrons_per_atom": 2.0, "centre_eV": -2.89, "lower_mark_eV": -5.8, "upper_mark_eV": -0.4}, "Pt 5d": {"electrons_per_atom": 9.0, "centre_eV": -3.52, "lower_mark_eV": -4.8, "upper_mark_eV": -1.9}, "Sn 5s": {"electrons_per_atom": 1.4, "centre_eV": -7.7, "lower_mark_eV": -8.9, "upper_mark_eV": -3.3}, "Sn 5p": {"electrons_per_atom": 2.9, "centre_eV": -2.63, "lower_mark_eV": -5.3, "upper_mark_eV": -0.5}}, "states_at_the_fermi_level_per_eV_per_atom": 0.5, "mean_states_per_eV_per_atom_in_ranges_from_the_fermi_level": {"−1.5 to 0 eV": 0.48, "−0.3 to 0 eV": 0.52, "0 to 0.3 eV": 0.49, "0 to 1.5 eV": 0.51}, "shares_at_the_fermi_level_percent": {"Y 4d": 42, "Sn 5p": 23, "Pt 5d": 15, "Sn 5s": 2, "the rest": 19}, "states_at_the_fermi_level_per_eV_per_atom_of_its_element": {"Y 4d": 0.52, "Pt 5d": 0.18, "Sn 5s": 0.041, "Sn 5p": 0.58}}, "ground_state": {"method": "r²SCAN", "program": "our DFT code", "energy_above_hull_meV_per_atom": 72, "magnetic_order": "none"}, "notes_on_the_results": {"notes": ["Within 1.5 eV of the Fermi level the density of states, per eV and atom and averaged over about 0.1 eV, is highest (0.62) at +0.40 eV. Within 1.5 eV of the Fermi level it is lowest (0.39) at −0.60 eV."]}, "run_times": {"this_property": ["Our DFT code, r²SCAN single point with density of states (5 atoms, 810 k-points, 4,608-point k-mesh for the density of states): 30 s on 16 vCPUs (Intel Xeon)."]}}